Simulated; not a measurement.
{"formula": "Zr4RhGa", "space_group": "I422", "property": "relaxed structure and formation energy", "method": {"name": "r²SCAN", "program": "dft", "known_error": "On alloys and other crystals with few anions or none in our tests, it missed measured formation enthalpies by 0.05 eV per atom and volumes by 1.5% on average. Its competing phases and elements may have used any of our builds. Put on one zero, their energies agreed within 0.13 meV per atom in nine of ten, but about one magnetic run in fifty ended in another state."}, "notes": ["A learned potential took the relaxation's first steps, and DFT finished it. No distortion of lower symmetry was looked for, except any that an order of spins or orbitals brings, so the crystal may be unstable against one.", "The hull is built from a list of measured and predicted phases of these elements, in the same method. Most of those were relaxed by a learned potential and then loosely by DFT, which in a few left the potential's cell as it was.", "In our tests the cohesive energies of 22 transition metals missed by 0.4 eV per atom on average, and a compound carries its elements' errors in proportion.", "The states at the Fermi level are averaged over about 0.1 eV.", "The formation energy is relative to ω-Zr (lower in r²SCAN than its usual form), fcc Rh and α-Ga.", "Our list of phases has no other structure of this formula, so none was compared."], "structure": {"cell": {"a": 6.68, "c": 5.355}, "sites": [["Zr", "8j", 0.341, 0.841, 0.25], ["Rh", "2a", 0, 0, 0], ["Ga", "2b", 0, 0, 0.5]], "relaxed_in": "r²SCAN", "before_relaxation": {"source": "a calculated one from the Alexandria database", "space_group": "I422", "cell": {"a": 6.727, "c": 5.339}, "sites": [["Zr", "8j", 0.3417, 0.8417, 0.25], ["Rh", "2a", 0, 0, 0], ["Ga", "2b", 0, 0, 0.5]]}}, "values": {"formation_energy_eV_per_atom": -0.548, "energy_above_hull_meV_per_atom": 12, "cohesive_energy_eV_per_atom": 5.72, "band_gap_eV": 0.0, "states_at_fermi_level_per_eV_per_atom": 0.69, "unenhanced_sommerfeld_coefficient_mJ_per_K2_per_mol_of_atoms": 1.63, "density_g_per_cm3": 7.47, "volume_Å3_per_atom": 19.91, "magnetic_order": "none", "dimensions_of_bonding": 3, "is_polar": false, "nearest_neighbours_Å": {"Rh–Ga": 2.68, "Zr–Ga": 2.85}, "neighbours": {"Zr": "2 Ga at 2.85 Å, 2 Rh at 2.85 Å and 11 Zr at 3.00 to 3.55 Å", "Rh": "2 Ga at 2.68 Å and 8 Zr at 2.85 Å", "Ga": "2 Rh at 2.68 Å and 8 Zr at 2.85 Å"}, "lowest_mixture_of_other_formulas": [{"formula": "Zr2Ga", "space_group": "I4/mcm", "share_of_atoms": 0.5, "formation_energy_eV_per_atom": -0.53, "structure_is_from": "the Materials Project"}, {"formula": "Zr2Rh", "space_group": "I4/mmm", "share_of_atoms": 0.5, "formation_energy_eV_per_atom": -0.591, "structure_is_by_analogy": true}], "energy_above_that_mixture_meV_per_atom": 12}, "notes_on_the_results": {"notes": ["The Zr₂Rh in the mixture lies 7 meV per atom below a measured form, which is in space group I4/mcm (COD 1524522).", "The relaxed crystal is itself among the listed phases, one from Alexandria.", "No lower state came from starting with parallel or opposed spins."]}, "run_times": {"relaxation_and_ground_state": ["The learned potential PET-MAD, first guess at the structure, which DFT may not use (6 atoms): 22 s on 4 vCPUs (Intel Xeon).", "r²SCAN single point, 11 runs: from 6 s (6 atoms, 96 k-points, spin-polarised) to 31 s (12 atoms, 128 k-points, spin-polarised, light settings) on 4 vCPUs, summing to 2.8 min.", "r²SCAN relaxation (6 atoms, 7×7×7 k-mesh, 5 steps): 16 s on 4 vCPUs (Intel Xeon 6975P-C).", "r²SCAN relaxation (6 atoms, 9×9×9 k-mesh, 4 steps): 7 s on 16 vCPUs (AMD EPYC).", "r²SCAN single point with band energies (6 atoms, 360 k-points, bands at 163 k-points): 13 s on 4 vCPUs (Intel Xeon 6975P-C).", "Together these used 16 vCPU-minutes."]}}